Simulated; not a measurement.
{"title": "A matched pair for the selective deposition of Mo: MoF₆, with no inhibitor, on Mo(110) and on fluorinated HfO₂", "precursor": "MoF₆ [molybdenum hexafluoride]", "co-reactant": "H₂ [hydrogen]", "series": ["Selective deposition: each precursor, with no inhibitor, on two surfaces. The first is bare Mo(110), and the second is amorphous HfO₂ with 6.7 F per nm²", "Selective deposition: MoF₆ [molybdenum hexafluoride], with no inhibitor, on two surfaces. The first is bare Mo(110), and the second is each member in turn"], "method": "Plane-wave PAW DFT, on periodic slabs. Learned potentials quenched any glass and proposed the poses and paths, and r²SCAN+rVV10 refined the lowest, so it gives the structures, bond lengths and charges. The other functionals' energies are single points on those structures, with hybrids only where the slab has a gap. A lower pose or path may exist, and only a few sorts of first reaction were searched.", "known_errors": "Such calculations failed our test of whether they predict a measured selectivity. A kinetic rule, which we fixed beforehand, turned their energies into a call of growth on one surface, on the other, or with no selectivity. It was right for 22 of 50 published cases (44%), where always saying “no selectivity” is right for 25. Of the 25 selective cases it got 6 and had 3 backwards, and it called 9 of the other 25 selective. Where all the functionals agreed it was right for 19 of 38. On 24 further cases it got 11, as does that same guess. This tests the slabs, the energies and that rule together, and says nothing of any one energy's accuracy. The simpler comparisons of rates that are given here weren't tested themselves, and neither they nor the methods' agreement should be read as a forecast of whether or where a film grows. Each surface is one small, ideal patch, which is taken to stay as it is. A rate is that of the most reactive site that was found, however scarce, so a face with few such sites can seem as reactive as one with many. Steps, grain boundaries, dirt, later reactions, the precursor's decomposition in the gas and the growth of nuclei are left out, so a ratio of first steps' rates isn't a film's selectivity. This method's transition states missed our check against measurements: r²SCAN+rVV10 put 18 of 19, mostly of small molecules on silicon and metals, lower against the gas than experiments do, and was off by 0.38 eV on average (76% of their mean size, or 3.7 decades in a rate at 250 °C), and rev-vdW-DF2 by 0.30 eV (59%). A second check judged r²SCAN+rVV10's mean errors by pass marks that we fixed beforehand. Its measurements are mostly of small molecules, and its desorptions mostly of weakly bound ones, near 200 K. The 55 free-energy barriers to desorption from metals were 22% off, mostly too high, which passes, but is no better than guessing one value for all (rev-vdW-DF2 was 30% off, mostly too low, and misses). Without Au and Ag r²SCAN+rVV10's error is 32%, which would miss. The 31 on bare oxides and graphite were 18% off, which passes (rev-vdW-DF2 was 29% off, and misses). The 20 prefactors of desorption were 1.5 decades off, mostly too high, which only just passes, but is no better than guessing one value for all. The 16 free-energy barriers to a first reaction on metals were 26% off, mostly too low, which misses (rev-vdW-DF2 was 26% off, mostly too low, and misses). The 14 free-energy barriers to a layer's decomposition on metals were 51% off, mostly too high, which misses, and is no better than guessing one value for all (rev-vdW-DF2 was 50% off, and misses). The worst was four times too high, in a perfect layer that left its fragments no free site, and 3 more layers gave no value. The 10 chances that a precursor reacts at a collision were 4.2 decades off, too high in 8, which misses, and is no better than guessing one value for all (rev-vdW-DF2 was 4.0 decades off, too high in 8, and misses). About half of those references are our estimates from the dose that saturates a face, whereas the calculation is for its best site. The 12 chances that H₂ or CH₄ reacts at a collision with a metal were 1.6 decades off, too high in 12, which passes (rev-vdW-DF2 was 1.0 decades off, too high in 10, and passes). The 43 full layers' densities were 27% off, which misses. On metals the outcome was right for 42 of 43 molecules that react on heating, and 18 of 27 that leave whole, which misses. Another 5 of its slowest cases hadn't ended. No rate was checked for a precursor of Mo, Ru or Hf, on a native oxide, or for any precursor on a layer. The fluorinated HfO₂ slab isn't in its lowest form. The values here count from the slab as it was prepared, unless they say otherwise.", "definitions": "Energies are electronic ones, in eV, with no zero-point term. A binding energy, a top and a reaction energy count from the surface and the molecule apart, and are negative where they lie lower. A reaction's top is its highest saddle, or what stands in for one, and its products may lie higher still. Its barrier is that top above the whole molecule's bound state, as it's given. No barrier was searched between that state and the gas or a path's start, so the desorption barrier is taken as the binding's size. A reaction's values are those of the site where its path was followed, and its product may lie lower at another. A table of the fastest reaction's rates takes each method's own fastest at each temperature. A star marks what is bound to the surface, and ·H a molecule or ligand that has taken up a hydrogen.", "rates": {"about": "Rates are by transition-state theory, from each named method's energies on r²SCAN+rVV10's structures, with a value for each temperature. The spread is the range of the methods' logarithms. rev-vdW-DF2 and optB88-vdW are close kin, so their agreement shows little. Gases are ideal, with their translation, rigid rotation, symmetry number and spin. Calculated vibrations are r²SCAN+rVV10's harmonic ones, of the whole molecule and of the surface's light atoms that it engages. A small imaginary one counts as real, and any under 50 cm⁻¹ is raised to that. Estimated vibrations come from a rule of ours, which turns a gas's rigid motions into soft vibrations and is fitted to calculated ones, so their prefactors are only typical ones. On 919 calculated states, most of them outside that fit, it misses the free energy's thermal part by 12% on average (about 13-fold in a rate at 280 °C), and by far more with bulky ligands, so it's shifted to match a like calculated state where there is one. Every site is taken to cover 0.2 nm², to match the calculated one, to ignore its neighbours and to trap each molecule that strikes it while it's empty. Desorption follows from that by detailed balance. “At once” marks a constant over kT/h, about 10¹³ s⁻¹, where this theory fails and no spread is given. A reaction's rate is how fast an unreacted site is converted for good, if that were its only reaction. A product can fall back until its by-product leaves, or until a further step uses it up, which is assumed to take a second. Only the time that a site spends unreacted is counted, so a rate can exceed that step's. A reaction with no barrier, whose product lies below the bound molecule, is taken straight from the gas, with no wait as that molecule, so its rate is an upper limit. An H atom that splits off an arriving molecule on a metal is assumed not to return. The rate includes the wait for a molecule, so it can't exceed the collisions, and methods that all reach that limit may still differ on the barrier. Tunnelling, other conformers and a weakly bound molecule's free gliding are left out, so the spread isn't the whole error. These are single steps on an ideal face, and not rates of growth.", "celsius": [250, 400, 550], "pressures_Pa": {"precursor": 10, "co-reactant": 100}}, "surfaces": {"Mo(110)": {"is": "bare Mo(110)", "work_function_eV": {"r²SCAN+rVV10": 4.74}}, "fluorinated HfO₂": {"is": "amorphous HfO₂ with 6.7 F per nm²", "note": "This is one patch of 1.2 nm² of one glass, whose sites differ from each other and from other patches'.", "slab's_band_edges_from_the_vacuum_eV": {"r²SCAN+rVV10": {"highest_filled": -7.09, "lowest_empty": -2.74}, "HSE06-D3(BJ)": {"highest_filled": -7.78, "lowest_empty": -2.34}}}}, "precursor_on_the_clean_surfaces": {"Mo(110)": {"cell": "1.12 nm², 64 atoms before the gas, 3×3 k-points and 570 eV", "whole_molecule": {"held_by": "4 bonds between its F and the face's Mo and 2 bonds between its Mo and the face's Mo", "shortest_distances_Å": {"its F to the face's Mo": 2.07, "its Mo to the face's Mo": 3.21}, "its_most_stretched_bond": "Mo–F, by 13%", "bader_charge_of_the_bound_molecule_e": -1.64, "binding_energy_eV": {"r²SCAN+rVV10": -3.39, "rev-vdW-DF2": -2.59, "optB88-vdW": -2.79, "spread": "0.80 eV (24%)"}, "vibrations": "calculated", "desorption": {"log10_prefactor_per_second_at_400_C": 15.7, "log10_rate_constant_per_second": {"r²SCAN+rVV10": [-15.9, -8.8, -4.3], "rev-vdW-DF2": [-2.8, 0.6], "optB88-vdW": [-10.0, -4.3, -0.7]}}}, "fastest_reaction_by_r²SCAN+rVV10_at_400_C": {"equation": "MoF₆ → MoF₄* + F* + F*", "doubts": ["Some of these results are doubtful; see the notes after them."], "sort": "a reaction in which its Mo–F bond parts", "bader_charge_of_the_gas's_atoms_at_its_end_e": -3.02, "reaction_energy_eV": {"r²SCAN+rVV10": -6.16, "rev-vdW-DF2": -5.26, "optB88-vdW": -5.4, "spread": "0.90 eV (15%)"}, "vibrations": "calculated", "notes_on_the_results": {"doubts": ["No barrier was found on the path to its product, so its rate is an upper limit.", "Its reaction energy is that of a lower form of the product, to which no way was calculated."]}}, "other_reactions": [{"equation": "MoF₆ → MoF₄* + F* + F*, in which further bonds part too", "doubts": ["Some of these results are doubtful; see the notes after them."], "r²SCAN+rVV10": {"reaction_energy_eV": -6.08}, "notes_on_the_results": {"doubts": ["Bonds other than its own changed too, and the energies include that.", "Its reaction energy is that of a lower form of the product, to which no way was calculated."]}}]}, "fluorinated HfO₂": {"cell": "1.19 nm², 97 atoms before the gas, 1×1 k-points and 570 eV", "doubts": ["Some of these results are doubtful; see the notes after them."], "whole_molecule": {"held_by": "1 bond between its Mo and the face's O and 3 bonds between its F and the face's Hf", "shortest_distances_Å": {"its Mo to the face's O": 1.77, "its F to the face's Hf": 2.1}, "its_most_stretched_bond": "Mo–F, by 15%", "bader_charge_of_the_bound_molecule_e": -0.61, "binding_energy_eV": {"r²SCAN+rVV10": -1.72, "rev-vdW-DF2": -1.06, "optB88-vdW": -1.3, "HSE06-D3(BJ)": -1.49, "ωB97M-V": -1.71, "spread": "0.66 eV (38%)"}, "vibrations": "calculated"}, "fastest_reaction_by_r²SCAN+rVV10_at_400_C": {"equation": "MoF₆ → MoF₅* + F*, with one of the face's O pulled off it and onto the Mo in the product's settled form", "doubts": ["Some of these results are doubtful; see the notes after them."], "sort": "scission of its Mo–F bond", "lengths_at_its_top_Å": {"Mo–F, parting": 2.57, "Mo–O, forming": 1.74, "F–Hf, forming": 2.0}, "bader_charge_of_the_gas's_atoms_at_its_end_e": -0.91, "barrier_eV": {"r²SCAN+rVV10": 0.12, "rev-vdW-DF2": 0.05, "optB88-vdW": 0.04, "HSE06-D3(BJ)": 0.07, "spread": "0.08 eV (67%)"}, "reaction_energy_eV": {"r²SCAN+rVV10": -2.4, "rev-vdW-DF2": -1.87, "optB88-vdW": -2.11, "HSE06-D3(BJ)": -2.51, "spread": "0.64 eV (27%)"}, "vibrations": "calculated", "log10_prefactor_per_second_at_400_C": 13.2, "notes_on_the_results": {"doubts": ["Its reaction energy is that of a lower form of the product, to which no way was calculated."]}}, "notes_on_the_results": {"doubts": ["The face has rearranged under the bound molecule, in that 3 of its Hf–O bonds parted. The binding includes that, and no barrier to it was searched for.", "D3's coefficients for Mo switch near these structures, by a step of about 0.08 eV for each such atom, so HSE06-D3(BJ)'s values are less sure."]}}}, "co_reactant_on_the_clean_surface": {"Mo(110)": {"cell": "1.12 nm², 64 atoms before the gas, 3×3 k-points and 510 eV", "whole_molecule": {"held_by": "2 bonds between its H and the face's Mo", "shortest_distances_Å": {"its H to the face's Mo": 1.88}, "its_most_stretched_bond": "H–H, by 17%", "bader_charge_of_the_bound_molecule_e": -0.17, "binding_energy_eV": {"r²SCAN+rVV10": -0.5, "rev-vdW-DF2": -0.4, "optB88-vdW": -0.35, "spread": "0.15 eV (30%)"}, "vibrations": "calculated", "desorption": {"log10_prefactor_per_second_at_400_C": 14.4, "log10_rate_constant_per_second": {"r²SCAN+rVV10": [10.2, 11.2, 11.7], "rev-vdW-DF2": [11.1, 11.9, 12.3], "optB88-vdW": [11.6, 12.3, 12.6], "spread": [1.4, 1.1, 0.9]}}}, "fastest_reaction_by_r²SCAN+rVV10_at_400_C": {"equation": "H₂ → H* + H*", "doubts": ["Some of these results are doubtful; see the notes after them."], "sort": "scission of its H–H bond", "lengths_at_its_top_Å": {"H–H, parting": 1.06}, "bader_charge_of_the_gas's_atoms_at_its_end_e": -0.98, "barrier_eV": {"r²SCAN+rVV10": 0.05, "rev-vdW-DF2": 0.07, "optB88-vdW": 0.08, "spread": "0.03 eV"}, "top_eV": {"r²SCAN+rVV10": -0.45, "rev-vdW-DF2": -0.34, "optB88-vdW": -0.27, "spread": "0.18 eV (40%)"}, "reaction_energy_eV": {"r²SCAN+rVV10": -1.62, "rev-vdW-DF2": -1.41, "optB88-vdW": -1.33, "spread": "0.29 eV (18%)"}, "vibrations": "calculated", "log10_prefactor_per_second_at_400_C": 13.0, "notes_on_the_results": {"doubts": ["By r²SCAN+rVV10 at 400 °C its H could return within a second, so its rate holds only if that H is carried off."]}}, "log10_rate_of_the_fastest_reaction_per_site_per_second": {"r²SCAN+rVV10": [6.2, 6.2, 6.1], "rev-vdW-DF2": [6.2, 6.1, 6.0], "optB88-vdW": [6.2, 6.0, 5.9], "spread": [0.0, 0.2, 0.2]}}}, "comparison": {"about": "These are calculated steps on ideal slabs, and no forecast of whether or where a film grows, even where the methods agree. A rule that we built on such steps called 22 of 50 published cases of selective deposition rightly (44%), where always saying “no selectivity” gets 25. What follows comes from the same states as the rates above. The precursor's uptake is how often an empty site gains it for at least a second. Where the bound molecule stays that long, every collision is assumed to count, less any that a calculated saddle before that state turns back. Otherwise it's the collisions times the chance of its likeliest reaction that leaves its central atom there. It has a range where a product can fall back or carry that atom off, or where the whole molecule, if it ignored its neighbours, would fill most sites but leaves within a second, as the further step that uses that state up takes a second or no time. Where r²SCAN+rVV10 has a by-product leave within that second, its calculated exit is the further step, and gives no range.", "log10_of_the_precursor's_uptake_on_Mo(110)_over_that_on_fluorinated HfO₂": {"r²SCAN+rVV10": [0.0, "0.0 to 2.5"], "rev-vdW-DF2": [0.2, "0.0 to 3.5", "0.1 to 5.8"], "optB88-vdW": [0.0, "0.0 to 1.7", "0.0 to 4.3"]}, "at_400_C": "By r²SCAN+rVV10, on Mo(110) the precursor binds by 3.4 eV and stays, and is assumed to be taken up at every collision, which is an upper limit, as any barrier on its way in is left out. On fluorinated HfO₂ the precursor is taken up by reacting (MoF₆ → MoF₅* + F*, with one of the face's O pulled off it and onto the Mo in the product's settled form), at about 10^4 s⁻¹. Its calculated uptake is within tenfold on the two by r²SCAN+rVV10, but left undecided between the two by rev-vdW-DF2 and optB88-vdW. It's over 1 s⁻¹ on both by all 3 methods."}, "run_times": {"about": "Measured hours of all the calculations that this pair draws on, most of which other records share. A card is a GPU.", "programs": ["dft", "dft", "PET-MAD-S 1.6.0", "simple-dftd3 1.7"], "r²SCAN+rVV10": {"core_hours": 975.88}, "rev-vdW-DF2": {"core_hours": 43.54}, "optB88-vdW": {"core_hours": 57.96}, "HSE06-D3(BJ)": {"core_hours": 23.84}, "ωB97M-V": {"core_hours": 30.35}, "searches, and other runs": {"core_hours": 93.39, "card_hours": 0.04}}}